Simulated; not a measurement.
{"formula": "NH5FeP3O10", "space_group": "C2/c", "property": "dielectric response", "method": {"name": "r²SCAN+U (U = 2.5 eV on Fe) finite displacements for the vibrations and the Born charges, by forces and Berry phases, and HSE06 perturbation theory for the electronic permittivity, at 0 K, in its magnetic order", "program": "dft", "known_error": "In our tests of this method on magnetic insulators in which HSE06 gave a value, most of them with a U, the electronic permittivity was typically 5% from the measured one (12 crystals, whose mean errors reached 10%), and the static one typically 7% (15, many measured at room temperature, whose mean errors reached 21%), but no tested crystal was molecular or hydrogen-bonded."}, "notes": ["Perturbation theory here doesn't take r²SCAN with spin, so the electronic permittivity is HSE06's, on the same structure.", "The indices and the reflectance, at normal incidence, hold well below the gap and above the vibrations, and the polarisability is by Clausius and Mossotti's relation. A single permittivity is a mean over directions, and the single index and the reflectance follow from the mean electronic permittivity. The principal indices are listed lowest first, and the birefringence is their spread.", "Tensors have x along a and y in the plane of a and b, and a Born tensor is that of the atom at its site's listed position, with a row for each direction of the field. An element's sites are numbered in the structure's order.", "The listed frequencies are harmonic, at Γ and transverse, with each degenerate set given once, and a negative one is imaginary. Stability away from Γ wasn't calculated.", "The remaining notes are on the crystal's structure and ground state.", "In our tests on oxides, the gap in r²SCAN with a U missed measured ones by 0.5 eV on average, and was about as often too wide as too narrow.", "r²SCAN+U can choose the wrong magnetic order, or give one to a crystal that really has none."], "caution": "Some of these results are doubtful; see the notes after them.", "values": {"static_permittivity": null, "electronic_permittivity": 2.55, "ionic_permittivity": null, "refractive_index": 1.6, "principal_refractive_indices": [1.562, 1.609, 1.621], "birefringence": 0.059, "reflectance_below_the_gap": 0.053, "electronic_polarisability_Å3_per_formula_unit": 18.1, "static_permittivity_tensor": null, "electronic_permittivity_tensor": [[2.44, 0, 0.02], [0, 2.59, 0], [0.02, 0, 2.63]], "born_charges_e": [{"site": "N", "mean": -0.58, "tensor": [[-0.64, 0, -0.19], [0, -0.75, 0], [-0.2, 0, -0.35]]}, {"site": "H1", "mean": 1.13, "tensor": [[0.25, 0.06, 0.19], [0.22, 0.64, 1.21], [0.43, 0.57, 2.5]]}, {"site": "H2", "mean": 0.39, "tensor": [[0.36, -0.05, 0.07], [-0.03, 0.47, -0.08], [0.04, -0.04, 0.35]]}, {"site": "H3", "mean": 0.56, "tensor": [[0.65, -0.3, 0.18], [-0.36, 0.68, -0.19], [0.17, -0.16, 0.33]]}, {"site": "Fe", "mean": 3.93, "tensor": [[3.31, 0.69, -0.24], [0.2, 4.01, 0.08], [0.2, 0.19, 4.48]]}, {"site": "P1", "mean": 3.71, "tensor": [[4.19, 0, 0.91], [0, 3.49, 0], [0.81, 0, 3.46]]}, {"site": "P2", "mean": 3.82, "tensor": [[3.62, 0.47, -0.29], [0.3, 4.07, -0.55], [-0.72, -0.3, 3.78]]}, {"site": "O1", "mean": -1.71, "tensor": [[-1.77, -0.37, -0.94], [-0.33, -1.38, -0.55], [-0.84, -0.48, -1.98]]}, {"site": "O2", "mean": -1.75, "tensor": [[-2.52, 1.07, -0.33], [1.0, -1.59, 0.02], [-0.35, 0.09, -1.12]]}, {"site": "O3", "mean": -1.76, "tensor": [[-1.07, 0.24, -0.01], [0.35, -2.0, -0.77], [0.07, -0.58, -2.21]]}, {"site": "O4", "mean": -1.79, "tensor": [[-1.14, 0.06, 0.03], [0.07, -2.4, -0.96], [0.05, -1.03, -1.82]]}, {"site": "O5", "mean": -1.86, "tensor": [[-1.67, -0.52, 0.98], [-0.52, -1.54, 0.89], [0.97, 0.7, -2.37]]}], "infrared_active_frequencies_cm-1": [-392, -223, -9, 77, 94, 101, 106, 114, 170, 170, 170, 193, 194, 197, 222, 227, 252, 262, 265, 282, 317, 322, 332, 348, 354, 362, 386, 405, 447, 457, 484, 486, 547, 549, 574, 604, 616, 665, 720, 773, 957, 993, 1031, 1044, 1082, 1082, 1100, 1133, 1142, 1173, 1257, 1308, 1427, 1435, 1437, 1475, 1514, 1697, 1750, 3197, 3216, 3475, 3511], "permittivity_that_each_adds": null, "other_optical_frequencies_cm-1": [12, 71, 93, 113, 113, 135, 142, 177, 186, 197, 202, 216, 234, 248, 265, 284, 321, 323, 331, 355, 371, 374, 426, 444, 450, 498, 500, 524, 529, 572, 602, 660, 675, 723, 788, 940, 993, 1044, 1068, 1112, 1117, 1143, 1159, 1192, 1281, 1426, 1480, 1508, 1700, 1744, 3200, 3221, 3475, 3514], "highest_polar_longitudinal_frequency_cm-1": 3513}, "structure": {"cell": {"a": 12.204, "b": 8.275, "c": 9.579, "beta": 113.39}, "sites": [["N", "4e", 0, 0.5508, 0.25], ["H", "4c", 0.25, 0.25, 0], ["H", "8f", 0.0092, 0.4771, 0.3392], ["H", "8f", 0.0754, 0.3778, 0.78], ["Fe", "4d", 0.25, 0.25, 0.5], ["P", "4e", 0, 0.1183, 0.25], ["P", "8f", 0.2125, 0.0728, 0.7934], ["O", "8f", 0.0736, 0.2139, 0.3887], ["O", "8f", 0.0812, 0.004, 0.1995], ["O", "8f", 0.1877, 0.2221, 0.8704], ["O", "8f", 0.2121, 0.4474, 0.5945], ["O", "8f", 0.2402, 0.3877, 0.3252]], "relaxed_in": "r²SCAN+U (U = 2.5 eV on Fe)", "starting_structure": "a calculated one from the Materials Project"}, "ground_state": {"method": "r²SCAN+U", "program": "dft", "energy_above_hull_meV_per_atom": 0, "magnetic_order": "antiferromagnetic"}, "notes_on_the_results": {"notes": ["The static permittivity is too unsure to count as a result. A vibration at Γ is imaginary, at 392i cm⁻¹, so in r²SCAN+U the crystal would distort, unless zero-point motion or heat holds it. The ions' response holds only at a minimum. Moving the atoms along the vibration at 392i cm⁻¹ would lower the space group to Cc. From the electrons and the real vibrations alone, the static permittivity would be 10.6 along b, and from 5.91 to 8.24 in the plane of a and c, with a mean of 8.26. That leaves out a polar vibration that came out imaginary or at zero, so a real crystal's value may be far higher for a field along that vibration's dipole.", "The lowest optical vibration's kinetic energy is 53% H, 26% P and 11% O, and the highest one's 92% H.", "By site, the lowest vibration's kinetic energy is 47% H1 and 25% P2.", "A proton lies in a short hydrogen bond, which harmonic vibrations describe poorly.", "The structure's symmetry forbids piezoelectricity.", "For comparison, the crystal was relaxed again and calculated wholly in PBEsol, with a U of 3.5 eV on Fe. Its volume there is 0.8% larger. Its gap on the k-mesh is then 2.42 eV. That gives a mean electronic permittivity of 2.90 and no firm static one, with the lowest vibration at 113i cm⁻¹. That relaxation, and any run in PBEsol with phonons or Berry phases, count in this record's times, but not in its values."]}, "run_times": {"this_property": ["r²SCAN+U finite-difference Γ-point phonons with their ground state (40 atoms, 24 k-points, spin-polarised): 43 min on 16 vCPUs (Intel Xeon).", "r²SCAN+U single point with Berry-phase polarisation, 61 runs (40 atoms, 3×3×3 k-mesh, spin-polarised): 12 to 79 s each on 16 vCPUs, summing to 27 min.", "HSE06 single point (40 atoms, 9 k-points, spin-polarised): 24 s on 16 vCPUs (AMD EPYC).", "HSE06 DFPT permittivity and Born charges with their ground state (40 atoms, 9 k-points, further k-points of its own for the field's response, spin-polarised): 13 min on 32 vCPUs (Intel Xeon).", "PBEsol+U single point (40 atoms, 24 k-points, spin-polarised): 11 s on 16 vCPUs (Intel Xeon).", "PBEsol+U relaxation, 2 runs (40 atoms, spin-polarised): 19 s (84 k-points, 2 steps) and 34 s (24 k-points, 10 steps) on 16 vCPUs.", "PBEsol+U single point with band energies, 2 runs (40 atoms, 84 k-points, spin-polarised): 32 s (bands at 105 k-points) and 65 s (bands at 82 k-points) on 16 vCPUs.", "PBEsol+U DFPT Γ-point phonons, permittivity and Born charges with their ground state (40 atoms, 45 k-points, further k-points of its own for the field's response, spin-polarised): 10 min on 16 vCPUs (Intel Xeon).", "Together these used 29 vCPU-hours."]}}